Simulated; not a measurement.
{"formula": "ZrSnS2", "space_group": "P6_3/mmc", "property": "band gap", "method": {"name": "HSE06, without phonons or spin–orbit coupling", "program": "dft", "known_error": "In our tests HSE06 left no gap in two magnets that are measured to have one of about 1 eV or more."}, "notes": ["The calculation keeps the crystal's symmetry, so it could miss a gap that needs orbitals or charges to order, or atoms to pair.", "The remaining notes are on the crystal's structure and ground state.", "r²SCAN can give a metal moments that are too large, or that the real one lacks, and can choose the wrong order."], "caution": "The crystal's structure or ground state is in some doubt; see the notes after the results.", "structure": {"cell": {"a": 3.529, "c": 17.553}, "sites": [["Zr", "2c", "1/3", "2/3", 0.25], ["Sn", "2a", 0, 0, 0], ["S", "4e", 0, 0, 0.1597]], "relaxed_in": "r²SCAN", "starting_structure": "a calculated one from the Alexandria database"}, "values": {"band_gap_eV": 0.0, "sizes_of_the_largest_moments_within_atomic_spheres_μB": {"Zr": 0.32}}, "ground_state": {"method": "r²SCAN", "program": "dft", "energy_above_hull_meV_per_atom": 132, "band_gap_eV": 0.0, "band_gap_with_spin_orbit_eV": 0.0, "magnetic_order": "ferromagnetic", "kind_of_order_is_decided_in_this_method": false}, "notes_on_the_results": {"notes": ["Neither spin has a gap at the Fermi level in HSE06.", "The remaining notes are on the crystal's structure and ground state.", "The magnetic order is undecided, since the lowest states are too close to rank with confidence."]}, "run_times": {"this_property": ["HSE06 single point with band energies (8 atoms, 128 k-points, bands at 6 k-points, spin-polarised): 62 s on 16 vCPUs (Intel Xeon)."]}}